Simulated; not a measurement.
{"series": "the step X–Y + H₂ → X–H + H–Y (X and Y are the bond's own atoms), at the bonds of one interface in a stack of amorphous HfO₂ on amorphous In₃GaZn₂O₈, at interface 1, amorphous In₃GaZn₂O₈ under amorphous HfO₂", "what_changes": "the bond", "about": "These values are gathered from the members' own records, and the series may have further members that aren't given here. A pair of members is compared in the methods that have both. The methods disagree on it if two put it in opposite orders, each by more than any stated margin, and it's otherwise too close to tell if one is within that margin. Signs are counted likewise. A percentage is null where the mean size is within the margin. Agreement between methods doesn't show that they're right.", "quantities": [{"quantity": "the barrier from the start, in eV", "methods_and_checks": ["Plane-wave PAW DFT, with waves that fade out about a cutoff of 510 eV and end at 561, the one k-point (¼, ¼, ¼) and 0.01 eV of Gaussian smearing. A learned potential proposed each route, and r²SCAN and HSE06 each relaxed its ends and its elastic band, unless a member's note says otherwise. The other hybrids are single points on HSE06's path, and the other functionals on r²SCAN's. Each member has its own lowest route, so the partner atoms can differ, as well as what the series changes. A route has a start and an end. Each is this route's own local minimum, with the reactants or the products side by side, and their lowest form can lie well under it. Against 10 measured activation energies of H₂'s reaction with dangling bonds and of the H's loss, with zero-point terms, HSE06 was 0.35 eV off on average (16% of their size). That missed our marks, but beat predicting no change between like cases. The others' mean misses were: HISS 0.36 eV (17%), r²SCAN 0.39 eV (18%). At the Si and Ge of a channel, its barriers counted from H₂ in the gas were on average 0.33 eV too low (21%), and its energies to free an H atom 0.48 eV too high (18%). Some of the measured barriers count from H₂ dissolved in the oxide, which could move that first error by 0.1 eV (6%) either way. Those are all in Si, SiGe, SiC or SiO₂, and no other material's, passivant's or step's energy was checked."], "members": [{"member": "one of the stack's own Hf–O bonds, at Hf147–O109, 0.8 Å into the amorphous HfO₂ from interface 1, amorphous In₃GaZn₂O₈ under amorphous HfO₂", "note": "The two paths differ in whether Zn60–O213 changes, so some of the functionals' spread may come from that.", "HSE06": 0.52, "HISS": 0.59, "r²SCAN": 0.54, "r²SCAN+rVV10": 0.54, "RPBE": 0.61}, {"member": "one of the stack's own In–O bonds, at In28–O78, 2.3 Å into the amorphous In₃GaZn₂O₈ from interface 1, amorphous In₃GaZn₂O₈ under amorphous HfO₂", "note": "In HSE06 and r²SCAN no part of the molecule ends on the bond's own In28. The two paths differ in whether Ga20–O218 and In5–O218 change, so some of the functionals' spread may come from that.", "HSE06": 1.05, "HISS": 1.13, "r²SCAN": 1.08, "r²SCAN+rVV10": 1.09, "RPBE": 1.13}, {"member": "one of the stack's own Zn–O bonds, at Zn60–O242, 0.9 Å into the amorphous HfO₂ from interface 1, amorphous In₃GaZn₂O₈ under amorphous HfO₂", "note": "In HSE06 and r²SCAN no part of the molecule ends on the bond's own Zn60. The two paths differ in whether Hf144–O195 changes, so some of the functionals' spread may come from that.", "HSE06": 1.08, "HISS": 1.25, "r²SCAN": 1.07, "r²SCAN+rVV10": 1.05, "RPBE": 1.06}], "agreement": {"margin": 0.05, "all methods": {"on_each_member's_sign": {"agree": 3, "disagree": 0}, "on_each_pair's_order": {"agree": 2, "disagree": 1}}, "HISS against HSE06": {"on_each_member's_sign": {"agree": 3, "disagree": 0}, "on_each_pair's_order": {"agree": 2, "disagree": 0, "too_close_to_tell": 1}, "mean_difference": 0.107, "mean_absolute_difference_as_percent_of_the_mean_size": 12.1, "mean_absolute_difference_in_changes_between_members_as_percent_of_their_mean_size": 17.9}, "r²SCAN against HSE06": {"on_each_member's_sign": {"agree": 3, "disagree": 0}, "on_each_pair's_order": {"agree": 2, "disagree": 0, "too_close_to_tell": 1}, "mean_difference": 0.0133, "mean_absolute_difference_as_percent_of_the_mean_size": 2.3, "mean_absolute_difference_in_changes_between_members_as_percent_of_their_mean_size": 7.1}, "r²SCAN+rVV10 against HSE06": {"on_each_member's_sign": {"agree": 3, "disagree": 0}, "on_each_pair's_order": {"agree": 2, "disagree": 0, "too_close_to_tell": 1}, "mean_difference": 0.01, "mean_absolute_difference_as_percent_of_the_mean_size": 3.4, "mean_absolute_difference_in_changes_between_members_as_percent_of_their_mean_size": 12.5}, "RPBE against HSE06": {"on_each_member's_sign": {"agree": 3, "disagree": 0}, "on_each_pair's_order": {"agree": 2, "disagree": 0, "too_close_to_tell": 1}, "mean_difference": 0.05, "mean_absolute_difference_as_percent_of_the_mean_size": 7.2, "mean_absolute_difference_in_changes_between_members_as_percent_of_their_mean_size": 19.6}}}, {"quantity": "the reverse barrier, in eV", "methods_and_checks": ["Plane-wave PAW DFT, with waves that fade out about a cutoff of 510 eV and end at 561, the one k-point (¼, ¼, ¼) and 0.01 eV of Gaussian smearing. A learned potential proposed each route, and r²SCAN and HSE06 each relaxed its ends and its elastic band, unless a member's note says otherwise. The other hybrids are single points on HSE06's path, and the other functionals on r²SCAN's. Each member has its own lowest route, so the partner atoms can differ, as well as what the series changes. A route has a start and an end. Each is this route's own local minimum, with the reactants or the products side by side, and their lowest form can lie well under it. Against 10 measured activation energies of H₂'s reaction with dangling bonds and of the H's loss, with zero-point terms, HSE06 was 0.35 eV off on average (16% of their size). That missed our marks, but beat predicting no change between like cases. The others' mean misses were: HISS 0.36 eV (17%), r²SCAN 0.39 eV (18%). At the Si and Ge of a channel, its barriers counted from H₂ in the gas were on average 0.33 eV too low (21%), and its energies to free an H atom 0.48 eV too high (18%). Some of the measured barriers count from H₂ dissolved in the oxide, which could move that first error by 0.1 eV (6%) either way. Those are all in Si, SiGe, SiC or SiO₂, and no other material's, passivant's or step's energy was checked."], "members": [{"member": "one of the stack's own Hf–O bonds, at Hf147–O109, 0.8 Å into the amorphous HfO₂ from interface 1, amorphous In₃GaZn₂O₈ under amorphous HfO₂", "note": "The two paths differ in whether Zn60–O213 changes, so some of the functionals' spread may come from that.", "HSE06": 0.48, "HISS": 0.5, "r²SCAN": 0.44, "r²SCAN+rVV10": 0.44, "RPBE": 0.53}, {"member": "one of the stack's own In–O bonds, at In28–O78, 2.3 Å into the amorphous In₃GaZn₂O₈ from interface 1, amorphous In₃GaZn₂O₈ under amorphous HfO₂", "note": "In HSE06 and r²SCAN no part of the molecule ends on the bond's own In28. The two paths differ in whether Ga20–O218 and In5–O218 change, so some of the functionals' spread may come from that.", "HSE06": 0.39, "HISS": 0.4, "r²SCAN": 0.39, "r²SCAN+rVV10": 0.41, "RPBE": 0.59}, {"member": "one of the stack's own Zn–O bonds, at Zn60–O242, 0.9 Å into the amorphous HfO₂ from interface 1, amorphous In₃GaZn₂O₈ under amorphous HfO₂", "note": "In HSE06 and r²SCAN no part of the molecule ends on the bond's own Zn60. The two paths differ in whether Hf144–O195 changes, so some of the functionals' spread may come from that.", "HSE06": 1.0, "HISS": 1.21, "r²SCAN": 0.86, "r²SCAN+rVV10": 0.84, "RPBE": 0.72}], "agreement": {"margin": 0.05, "all methods": {"on_each_member's_sign": {"agree": 3, "disagree": 0}, "on_each_pair's_order": {"agree": 2, "disagree": 1}}, "HISS against HSE06": {"on_each_member's_sign": {"agree": 3, "disagree": 0}, "on_each_pair's_order": {"agree": 3, "disagree": 0}, "mean_difference": 0.08, "mean_absolute_difference_as_percent_of_the_mean_size": 12.8, "mean_absolute_difference_in_changes_between_members_as_percent_of_their_mean_size": 32.8}, "r²SCAN against HSE06": {"on_each_member's_sign": {"agree": 3, "disagree": 0}, "on_each_pair's_order": {"agree": 2, "disagree": 0, "too_close_to_tell": 1}, "mean_difference": -0.06, "mean_absolute_difference_as_percent_of_the_mean_size": 9.6, "mean_absolute_difference_in_changes_between_members_as_percent_of_their_mean_size": 23.0}, "r²SCAN+rVV10 against HSE06": {"on_each_member's_sign": {"agree": 3, "disagree": 0}, "on_each_pair's_order": {"agree": 2, "disagree": 0, "too_close_to_tell": 1}, "mean_difference": -0.06, "mean_absolute_difference_as_percent_of_the_mean_size": 11.8, "mean_absolute_difference_in_changes_between_members_as_percent_of_their_mean_size": 29.5}, "RPBE against HSE06": {"on_each_member's_sign": {"agree": 3, "disagree": 0}, "on_each_pair's_order": {"agree": 2, "disagree": 1}, "mean_difference": -0.01, "mean_absolute_difference_as_percent_of_the_mean_size": 28.3, "mean_absolute_difference_in_changes_between_members_as_percent_of_their_mean_size": 78.7}}}, {"quantity": "the reaction energy, in eV", "methods_and_checks": ["Plane-wave PAW DFT, with waves that fade out about a cutoff of 510 eV and end at 561, the one k-point (¼, ¼, ¼) and 0.01 eV of Gaussian smearing. A learned potential proposed each route, and r²SCAN and HSE06 each relaxed its ends and its elastic band, unless a member's note says otherwise. The other hybrids are single points on HSE06's path, and the other functionals on r²SCAN's. Each member has its own lowest route, so the partner atoms can differ, as well as what the series changes. A route has a start and an end. Each is this route's own local minimum, with the reactants or the products side by side, and their lowest form can lie well under it. Against 10 measured activation energies of H₂'s reaction with dangling bonds and of the H's loss, with zero-point terms, HSE06 was 0.35 eV off on average (16% of their size). That missed our marks, but beat predicting no change between like cases. The others' mean misses were: HISS 0.36 eV (17%), r²SCAN 0.39 eV (18%). At the Si and Ge of a channel, its barriers counted from H₂ in the gas were on average 0.33 eV too low (21%), and its energies to free an H atom 0.48 eV too high (18%). Some of the measured barriers count from H₂ dissolved in the oxide, which could move that first error by 0.1 eV (6%) either way. Those are all in Si, SiGe, SiC or SiO₂, and no other material's, passivant's or step's energy was checked."], "members": [{"member": "one of the stack's own Hf–O bonds, at Hf147–O109, 0.8 Å into the amorphous HfO₂ from interface 1, amorphous In₃GaZn₂O₈ under amorphous HfO₂", "note": "The two paths differ in whether Zn60–O213 changes, so some of the functionals' spread may come from that.", "HSE06": 0.04, "HISS": 0.08, "r²SCAN": 0.1, "r²SCAN+rVV10": 0.1, "RPBE": 0.08}, {"member": "one of the stack's own In–O bonds, at In28–O78, 2.3 Å into the amorphous In₃GaZn₂O₈ from interface 1, amorphous In₃GaZn₂O₈ under amorphous HfO₂", "note": "In HSE06 and r²SCAN no part of the molecule ends on the bond's own In28. The two paths differ in whether Ga20–O218 and In5–O218 change, so some of the functionals' spread may come from that.", "HSE06": 0.66, "HISS": 0.73, "r²SCAN": 0.69, "r²SCAN+rVV10": 0.68, "RPBE": 0.54}, {"member": "one of the stack's own Zn–O bonds, at Zn60–O242, 0.9 Å into the amorphous HfO₂ from interface 1, amorphous In₃GaZn₂O₈ under amorphous HfO₂", "note": "In HSE06 and r²SCAN no part of the molecule ends on the bond's own Zn60. The two paths differ in whether Hf144–O195 changes, so some of the functionals' spread may come from that.", "HSE06": 0.08, "HISS": 0.04, "r²SCAN": 0.2, "r²SCAN+rVV10": 0.21, "RPBE": 0.34}], "agreement": {"margin": 0.05, "all methods": {"on_each_member's_sign": {"agree": 1, "disagree": 0, "too_close_to_tell": 2}, "on_each_pair's_order": {"agree": 2, "disagree": 0, "too_close_to_tell": 1}}, "HISS against HSE06": {"on_each_member's_sign": {"agree": 1, "disagree": 0, "too_close_to_tell": 2}, "on_each_pair's_order": {"agree": 2, "disagree": 0, "too_close_to_tell": 1}, "mean_difference": 0.0233, "mean_absolute_difference_as_percent_of_the_mean_size": 19.2, "mean_absolute_difference_in_changes_between_members_as_percent_of_their_mean_size": 17.7}, "r²SCAN against HSE06": {"on_each_member's_sign": {"agree": 2, "disagree": 0, "too_close_to_tell": 1}, "on_each_pair's_order": {"agree": 2, "disagree": 0, "too_close_to_tell": 1}, "mean_difference": 0.07, "mean_absolute_difference_as_percent_of_the_mean_size": 26.9, "mean_absolute_difference_in_changes_between_members_as_percent_of_their_mean_size": 14.5}, "r²SCAN+rVV10 against HSE06": {"on_each_member's_sign": {"agree": 2, "disagree": 0, "too_close_to_tell": 1}, "on_each_pair's_order": {"agree": 2, "disagree": 0, "too_close_to_tell": 1}, "mean_difference": 0.07, "mean_absolute_difference_as_percent_of_the_mean_size": 26.9, "mean_absolute_difference_in_changes_between_members_as_percent_of_their_mean_size": 17.7}, "RPBE against HSE06": {"on_each_member's_sign": {"agree": 2, "disagree": 0, "too_close_to_tell": 1}, "on_each_pair's_order": {"agree": 2, "disagree": 0, "too_close_to_tell": 1}, "mean_difference": 0.06, "mean_absolute_difference_as_percent_of_the_mean_size": 53.8, "mean_absolute_difference_in_changes_between_members_as_percent_of_their_mean_size": 61.3}}}, {"quantity": "the top's height over the separated reactants, with the site neutral, any molecule in the gas and any carrier at the band edge of amorphous In₃GaZn₂O₈, in eV", "methods_and_checks": ["Plane-wave PAW DFT, with waves that fade out about a cutoff of 510 eV and end at 561, the one k-point (¼, ¼, ¼) and 0.01 eV of Gaussian smearing. A learned potential proposed each route, and r²SCAN and HSE06 each relaxed its ends and its elastic band, unless a member's note says otherwise. The other hybrids are single points on HSE06's path, and the other functionals on r²SCAN's. Each member has its own lowest route, so the partner atoms can differ, as well as what the series changes. A route has a start and an end. Each is this route's own local minimum, with the reactants or the products side by side, and their lowest form can lie well under it. Against 10 measured activation energies of H₂'s reaction with dangling bonds and of the H's loss, with zero-point terms, HSE06 was 0.35 eV off on average (16% of their size). That missed our marks, but beat predicting no change between like cases. The others' mean misses were: HISS 0.36 eV (17%), r²SCAN 0.39 eV (18%). At the Si and Ge of a channel, its barriers counted from H₂ in the gas were on average 0.33 eV too low (21%), and its energies to free an H atom 0.48 eV too high (18%). Some of the measured barriers count from H₂ dissolved in the oxide, which could move that first error by 0.1 eV (6%) either way. Those are all in Si, SiGe, SiC or SiO₂, and no other material's, passivant's or step's energy was checked."], "members": [{"member": "one of the stack's own Hf–O bonds, at Hf147–O109, 0.8 Å into the amorphous HfO₂ from interface 1, amorphous In₃GaZn₂O₈ under amorphous HfO₂", "note": "The two paths differ in whether Zn60–O213 changes, so some of the functionals' spread may come from that.", "HSE06": 1.6, "HISS": 1.63, "r²SCAN": 1.54, "r²SCAN+rVV10": 1.41, "RPBE": 2.05}, {"member": "one of the stack's own In–O bonds, at In28–O78, 2.3 Å into the amorphous In₃GaZn₂O₈ from interface 1, amorphous In₃GaZn₂O₈ under amorphous HfO₂", "note": "In HSE06 and r²SCAN no part of the molecule ends on the bond's own In28. The two paths differ in whether Ga20–O218 and In5–O218 change, so some of the functionals' spread may come from that.", "HSE06": 1.59, "HISS": 1.59, "r²SCAN": 1.51, "r²SCAN+rVV10": 1.38, "RPBE": 2.05}, {"member": "one of the stack's own Zn–O bonds, at Zn60–O242, 0.9 Å into the amorphous HfO₂ from interface 1, amorphous In₃GaZn₂O₈ under amorphous HfO₂", "note": "In HSE06 and r²SCAN no part of the molecule ends on the bond's own Zn60. The two paths differ in whether Hf144–O195 changes, so some of the functionals' spread may come from that.", "HSE06": 1.53, "HISS": 1.65, "r²SCAN": 1.38, "r²SCAN+rVV10": 1.23, "RPBE": 1.74}], "agreement": {"margin": 0.05, "all methods": {"on_each_member's_sign": {"agree": 3, "disagree": 0}, "on_each_pair's_order": {"agree": 0, "disagree": 1, "too_close_to_tell": 2}}, "HISS against HSE06": {"on_each_member's_sign": {"agree": 3, "disagree": 0}, "on_each_pair's_order": {"agree": 0, "disagree": 1, "too_close_to_tell": 2}, "mean_difference": 0.05, "mean_absolute_difference_as_percent_of_the_mean_size": 3.2, "mean_absolute_difference_in_changes_between_members_as_percent_of_their_mean_size": null}, "r²SCAN against HSE06": {"on_each_member's_sign": {"agree": 3, "disagree": 0}, "on_each_pair's_order": {"agree": 2, "disagree": 0, "too_close_to_tell": 1}, "mean_difference": -0.0967, "mean_absolute_difference_as_percent_of_the_mean_size": 6.1, "mean_absolute_difference_in_changes_between_members_as_percent_of_their_mean_size": null}, "r²SCAN+rVV10 against HSE06": {"on_each_member's_sign": {"agree": 3, "disagree": 0}, "on_each_pair's_order": {"agree": 2, "disagree": 0, "too_close_to_tell": 1}, "mean_difference": -0.233, "mean_absolute_difference_as_percent_of_the_mean_size": 14.8, "mean_absolute_difference_in_changes_between_members_as_percent_of_their_mean_size": null}, "RPBE against HSE06": {"on_each_member's_sign": {"agree": 3, "disagree": 0}, "on_each_pair's_order": {"agree": 2, "disagree": 0, "too_close_to_tell": 1}, "mean_difference": 0.373, "mean_absolute_difference_as_percent_of_the_mean_size": 23.7, "mean_absolute_difference_in_changes_between_members_as_percent_of_their_mean_size": null}}}]}